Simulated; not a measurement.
{"formula": "Zr3Au", "space_group": "Pm-3n", "property": "relaxed structure and ground state", "method": {"name": "LAK", "program": "VASP 6.6.1", "in_general": "The crystal is relaxed with density functional theory in VASP, a plane-wave PAW code, using LAK, a meta-GGA functional, with spin. DFT starts from a learned potential's guess (PET-MAD or PET-OMat) where that lies near the starting structure, and from the starting structure too where the guess goes far. A few collinear magnetic orders are tried wherever a moment survives, and the relaxation keeps the starting symmetry unless such an order lowers it. All this is at 0 K, for perfectly ordered crystals, without zero-point energy, spin–orbit coupling, a Hubbard U or long-range dispersion forces. VASP gives the energies, forces and stresses, and our own optimiser moves the atoms and the cell, with the stress corrected for the finite cutoff."}, "structure": {"cell": {"a": 5.593}, "sites": [["Zr", "6c", 0.25, 0, 0.5], ["Au", "2a", 0, 0, 0]], "relaxed_in": "LAK", "starting_structure": "a measured one from the Crystallography Open Database", "before_relaxation": {"space_group": "Pm-3n", "cell": {"a": 5.486}, "sites": [["Zr", "6c", 0.25, 0, 0.5], ["Au", "2a", 0, 0, 0]]}}, "values": {"volume_Å3_per_atom": 21.87, "density_g_per_cm3": 8.93, "formation_energy_eV_per_atom": -0.284, "band_gap_eV": 0.0, "magnetic_order": "none"}, "measured": ["Measured at an unlisted temperature: a = 5.486 Å (Zeitschrift für Metallkunde 53, 433, 1962; COD 1510331). The relaxed volume is 6.0% larger."], "notes_on_the_results": {"notes": ["Relaxed Zr₃Au: space group Pm-3n, 8 atoms in the primitive cell, 21.87 Å³ per atom, 8.93 g/cm³", "Neighbours: Zr has 10 Zr (2 at 2.80 and 8 at 3.43 Å) and 4 Au at 3.13 Å. Au has 12 Zr at 3.13 Å [icosahedron].", "Formation energy: −0.284 eV per atom, from hcp Zr (space group P6_3/mmc) and fcc Au (space group Fm-3m).", "Magnetism: no moments. Weak ones appear on a coarse mesh of k-points, but not on the finest.", "Band gap (LAK): none, so it is a metal. The density of states at the Fermi level, averaged over about 0.1 eV, is 0.87 per eV per atom."]}, "run_times": {"this_calculation": ["VASP, LAK single point, 5 runs (8 atoms): from 65 s (32 k-points, spin-polarised, light settings) to 5.7 min (256 k-points, spin-polarised) on 4 vCPUs (AMD EPYC), summing to 16 min.", "The learned potential PET-OMat, finite-difference Hessian to precondition DFT's relaxation, 2 runs (8 atoms): 7 to 11 s each on 4 vCPUs (AMD EPYC).", "VASP, LAK relaxation, 2 runs (8 atoms, 128 k-points, spin-polarised, 4 steps): 5.4 to 7.0 min each on 16 vCPUs (AMD EPYC).", "VASP, LAK single point with band energies (8 atoms, 256 k-points, bands at 48 k-points): 4.4 min on 4 vCPUs (AMD EPYC).", "Together these used 4.7 vCPU-hours."]}}